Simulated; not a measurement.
{"formula": "YNi2Si3", "space_group": "I4/mmm", "property": "plasma frequency and Fermi velocity", "method": {"name": "r²SCAN", "program": "The DFT code and BoltzTraP2 26.3.1", "known_error": "In our tests on 28 metals, its plasma frequencies missed the measured ones by 13% in the median and were mostly too high, most of all in the magnets Fe and FeSn, at 1.7 and 2.6 times the measured."}, "notes": ["BoltzTraP2 interpolated the bands from 741 irreducible k-points. The sums over the Fermi surface are at 300 K, without spin–orbit coupling. The plasma frequency is Drude's, unscreened. All electrons are taken to have one mean free path λ, which isn't calculated. Correlations that make electrons heavier are left out."], "values": {"plasma_frequency_eV": 4.21, "rms_fermi_velocity_1e5_m_per_s": 4.66, "resistivity_times_mean_free_path_1e-16_ohm_m2": 13.6, "lowest_plasma_frequency_eV": 3.19, "highest_plasma_frequency_eV": 4.64, "resistivity_times_mean_free_path_along_best_axis_1e-16_ohm_m2": 11.4, "resistivity_times_mean_free_path_along_worst_axis_1e-16_ohm_m2": 22.5}, "structure": {"cell": {"a": 3.898, "c": 23.714}, "sites": [["Y", "4e", 0, 0, 0.1501], ["Ni", "4d", 0, 0.5, 0.25], ["Ni", "4e", 0, 0, 0.402], ["Si", "4e", 0, 0, 0.3032], ["Si", "8g", 0, 0.5, 0.0499]], "relaxed_in": "r²SCAN", "starting_structure": "a calculated one from the Alexandria database"}, "ground_state": {"method": "r²SCAN", "program": "dft", "energy_above_hull_meV_per_atom": 42, "magnetic_order": "none"}, "notes_on_the_results": {"notes": ["The plasma frequency is 4.64 eV in the ab plane and 3.19 along c, with a root mean square of 4.21. On their own k-mesh, these sums have 0.47 states per eV and atom at the Fermi level.", "The resistivity times λ is 11.4 × 10⁻¹⁶ Ω m² in the ab plane and 22.5 along c, with a harmonic mean of 13.6."]}, "run_times": {"this_property": ["r²SCAN single point with band energies (12 atoms, 256 k-points, bands at 51 k-points): 20 s on 4 vCPUs (AMD EPYC).", "r²SCAN single point with band energies, 6 runs (12 atoms, 256 k-points): from 9 s (bands at 119 k-points) to 20 s (bands at 741 k-points) on 16 vCPUs (AMD EPYC), summing to 94 s.", "BoltzTraP2, band interpolation and Boltzmann transport, 4 runs (12 atoms, 7 bands): from 5 s (273 irreducible k-points) to 8 s (741 irreducible k-points) on 4 vCPUs (AMD EPYC), summing to 25 s.", "Together these used 28 vCPU-minutes."]}}